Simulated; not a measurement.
{"formula": "LiReBr6", "space_group": "C2/m", "property": "magnetic ground state among collinear orders", "method": {"name": "r²SCAN+rVV10", "program": "dft", "known_error": "On oxides and halides that come out as metals without a U in our tests, it told rightly whether a magnet has a net moment or is an antiferromagnet in 25 of 44, and gave moments to 32 of 38 that have no magnetic order. Its competing phases and elements may have used any of our builds. Put on one zero, their energies agreed within 0.13 meV per atom in nine of ten, but about one magnetic run in fifty ended in another state."}, "notes": ["The moments are spins alone, and a site's is that within a sphere whose radius is about 0.4 of its atom's shortest bond. That holds only a third to three quarters of a 4d or 5d ion's spin.", "The values with spin–orbit coupling rest on a further run, with no atom moved and the spins started along c. All the others leave it out.", "The polarisation is averaged over about 0.1 eV.", "Without a U, r²SCAN+rVV10 can turn an insulating oxide or halide with moments into a metal.", "The magnetic orders were compared without spin–orbit coupling, which is strong on Re, and can change which is lowest.", "r²SCAN+rVV10 can give a metal moments that are too large, or that the real one lacks, and can choose the wrong order."], "caution": "Some of these results are doubtful; see the notes after them.", "values": {"magnetic_order": "ferromagnetic", "kind_of_order_is_decided_in_this_method": true, "net_moment_μB_per_formula_unit": 2.0, "magnetisation_T": 0.11, "site_moments_μB": {"Re": 1.41}, "spin_polarisation_at_fermi_level_percent": 100, "whole_band_gap_of_the_insulating_spin_eV": 1.45, "with_spin_orbit": {"sizes_of_spin_moments_μB": {"Re": 1.35}, "net_spin_moment_μB_per_formula_unit": 1.95}, "without_it_on_the_same_k_points": {"sizes_of_spin_moments_μB": {"Re": 1.41}, "net_spin_moment_μB_per_formula_unit": 2.0}, "list_of_orders": [{"order": "parallel spins", "energy_meV_per_magnetic_atom": 0}, {"order": "spins opposed in none of the Re–Re pairs at 6.41 Å and all at 6.45 Å", "energy_meV_per_magnetic_atom": 10.9}, {"order": "spins opposed in none of the Re–Re pairs at 6.41 Å and 1/4 at 6.45 Å", "energy_meV_per_magnetic_atom": 12.6}, {"order": "spins opposed in none of the Re–Re pairs at 6.41 Å and half at 6.45 Å", "energy_meV_per_magnetic_atom": 17.6}, {"order": "spins opposed in all of the Re–Re pairs at 6.41 Å and all at 6.45 Å", "energy_meV_per_magnetic_atom": 43}]}, "structure": {"cell": {"a": 6.544, "b": 11.112, "c": 6.406, "beta": 111.47}, "sites": [["Li", "2a", 0, 0, 0], ["Re", "2d", 0, 0.5, 0.5], ["Br", "4i", 0.272, 0, 0.73], ["Br", "8j", 0.237, 0.3406, 0.7446]], "relaxed_in": "r²SCAN+rVV10", "starting_structure": "a calculated one from the Alexandria database"}, "ground_state": {"method": "r²SCAN+rVV10", "program": "dft", "energy_above_hull_meV_per_atom": 39}, "notes_on_the_results": {"notes": ["By their coarse meshes of k-points, the list's energies can be several meV off.", "This is the lowest state found from 12 collinear starts. The list's distances and energies, per Re, are from rougher runs with fewer k-points, on the structure relaxed from parallel spins. With the two compared states relaxed and with the full k-points, the best other state of short period lies 13.4 meV per Re higher. An order that turns over less often, as with two layers up and two down, or unevenly, as with one spin in four, lies closer to parallel spins, at +10.0 meV per Re with the full k-points, but isn't counted as the best other state. The list leaves out further states, from +48 up.", "It is a half-metal, with its gap in the minority spin.", "Spin–orbit coupling takes the ground state's density of states at the Fermi level from 0.45 to 0.32 per eV per atom."]}}